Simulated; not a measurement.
{"formula": "Ag2HgGeS4", "space_group": "Pc", "property": "vacancy", "of": {"defect": "Ge vacancy", "charge": 0}, "method": {"name": "r²SCAN supercell, relaxed in a fixed cell", "program": "dft", "known_error": "In 25 pure metals the vacancy's energy was 0.3 eV from the measured one on average and up to 1.1 eV off, and five vacancies other than O's in compounds with a gap were 0.2 to 1.1 eV too low; no alloy or metallic compound was checked, and of magnetic compounds only two oxides, whose O vacancies were 0.3 and 0.9 eV too high."}, "notes": ["It is in a supercell of 64 atoms that repeats every 12.5 Å.", "In the compound the chemical potential of Ge is at most its element's, and wherever it is lower, the vacancy costs less by as much.", "Only the neutral defect was calculated, though in a crystal with a gap a charged one may cost less.", "The values leave out spin–orbit coupling.", "The remaining notes are on the crystal's structure and ground state.", "r²SCAN puts Cu's and Ag's filled d levels too high, so such a compound's gap is typically 0.6 to 1.1 eV too narrow, and can close."], "caution": "Some of these results are doubtful; see the notes after them.", "values": {"formation_energy_with_its_atom_put_in_its_element_eV": 3.34, "element_as": "Ge (space group Fd-3m)", "change_of_net_moment_muB": 0.0}, "structure": {"cell": {"a": 6.661, "b": 6.928, "c": 10.405, "beta": 129.46}, "sites": [["Ag", "2a", 0, 0.1512, 0], ["Ag", "2a", 0.2283, 0.317, 0.7537], ["Hg", "2a", 0.7211, 0.3116, 0.2383], ["Ge", "2a", 0.491, 0.1822, 0.4975], ["S", "2a", 0.1596, 0.1835, 0.5001], ["S", "2a", 0.3676, 0.3322, 0.267], ["S", "2a", 0.6081, 0.1179, 0.9922], ["S", "2a", 0.8278, 0.3295, 0.7285]], "relaxed_in": "r²SCAN", "starting_structure": "a calculated one from the Materials Project"}, "ground_state": {"method": "r²SCAN", "program": "dft", "energy_above_hull_meV_per_atom": 0, "magnetic_order": "none"}, "notes_on_the_results": {"notes": ["With no atom moved, it would take 5.85 eV in a run without spin, and perhaps far less with spin.", "Relaxing moves the nearest atoms: 4 S by 0.09 to 2.13 Å inwards. The distances that shorten by 0.4 Å or more, to under 3.6 Å, are 3 S–S from 3.64 to 2.09 Å, 1 Ag–Hg from 4.14 to 2.74 Å, 1 Ag–Hg from 3.84 to 2.77 Å and 1 Ag–Ag from 3.83 to 2.95 Å. One further Hg atom moves by 1.1 Å.", "The crystal's gap in r²SCAN is 0.87 eV, and the vacancy leaves no level deep in it, and no free electrons or holes.", "A learned potential (PET-OMat) gave DFT its first guess. It also pushed the atoms around this vacancy to look for other minima, and the lowest that it reached in that way led DFT to the form that counts. Such a search can miss a still lower one. Ten further starting structures for DFT had a new bond or two between the vacancy's anions, or one anion moved into the empty site. Those gave no clearly lower form. Also relaxed: the same site from a starting structure with an anion in the empty site, 0.08 eV higher (its largest move is S's 2.34 Å and its shortest new contact is S–S at 2.07 Å); the same site from a starting structure with bonded anions, 0.12 eV higher (its largest move is S's 1.94 Å and its shortest new contact is S–S at 2.05 Å); the same site from a starting structure with an anion in the empty site, 0.32 eV higher (its largest move is S's 2.34 Å and its shortest new contact is S–S at 2.06 Å); the same site from a starting structure with an anion in the empty site, 0.38 eV higher; the same site from a starting structure with bonded anions, 0.74 eV higher; the same site from a starting structure with bonded anions, 0.77 eV higher; the same site from a starting structure with bonded anions, 0.86 eV higher; the same site from a starting structure with bonded anions, 0.87 eV higher; the same site from the undistorted crystal, 0.96 eV higher."]}, "run_times": {"this_property": ["The learned potential PET-OMat, relaxations of a supercell with a vacancy (63 atoms, 1 defect position): 51 s on 16 vCPUs (Intel Xeon).", "r²SCAN relaxation in a fixed cell, 16 runs (2×2×2 k-mesh): from 70 s (63 atoms, 11 steps) to 6.4 min (63 atoms, spin-polarised, 21 steps) on 16 vCPUs, summing to 37 min.", "r²SCAN single point, 34 runs (63 atoms): from 31 s (2×2×2 k-mesh) to 1.9 min (3×3×3 k-mesh) on 16 vCPUs, summing to 41 min.", "r²SCAN single point, 2 runs (16 atoms): 22 s (32 k-points) and 30 s (108 k-points) on 4 vCPUs.", "Together these used 21 vCPU-hours.", "Its runs, timed or not, include those on the perfect crystal, but not any shared ones behind its element's energy."]}}